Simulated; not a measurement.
{"formula": "As2TeSe2", "space_group": "R3m", "property": "relaxed structure and formation energy", "method": {"name": "r²SCAN+rVV10", "program": "dft", "known_error": "On layered crystals in our tests, it missed measured formation enthalpies by 0.08 eV per atom and volumes by 1.9% on average. Its competing phases and elements may have used any of our builds. Put on one zero, their energies agreed within 0.13 meV per atom in nine of ten, but about one magnetic run in fifty ended in another state."}, "notes": ["A learned potential took the relaxation's first steps, and DFT finished it. No distortion of lower symmetry was looked for, except any that an order of spins or orbitals brings, so the crystal may be unstable against one.", "The values with spin–orbit coupling rest on a further run, with no atom moved. All the others leave it out.", "The hull is built from a list of measured and predicted phases of these elements, in the same method. Most of those were relaxed by a learned potential and then loosely by DFT, which in a few left the potential's cell as it was.", "A label such as As1 counts that element's sites, in the structure's order.", "The formation energy is relative to grey As, trigonal Te and trigonal Se.", "Our list of phases has no other structure of this formula, so none was compared.", "Without spin–orbit coupling, a narrow gap in r²SCAN+rVV10 of a compound of Sb, Te, Hg or Tl can be too wide as well as too narrow.", "With spin–orbit coupling a gap in r²SCAN+rVV10 is usually too narrow, so it needn't be nearer the real one than the gap without."], "caution": "Some of these results are doubtful; see the notes after them.", "structure": {"cell": {"a": 3.866, "c": 28.67}, "sites": [["As", "3a", 0, 0, 0], ["As", "3a", 0, 0, 0.214], ["Te", "3a", 0, 0, 0.3909], ["Se", "3a", 0, 0, 0.6059], ["Se", "3a", 0, 0, 0.8313]], "relaxed_in": "r²SCAN+rVV10", "before_relaxation": {"source": "a calculated one from the Alexandria database", "space_group": "R3m", "cell": {"a": 3.907, "c": 29.458}, "sites": [["As", "3a", 0, 0, 0], ["As", "3a", 0, 0, 0.2163], ["Te", "3a", 0, 0, 0.3899], ["Se", "3a", 0, 0, 0.6074], ["Se", "3a", 0, 0, 0.8346]]}}, "values": {"formation_energy_eV_per_atom": -0.072, "energy_above_hull_meV_per_atom": 21, "cohesive_energy_eV_per_atom": 2.88, "band_gap_eV": 0.65, "gap_is_direct": false, "least_direct_gap_eV": 0.72, "density_g_per_cm3": 5.84, "volume_Å3_per_atom": 24.74, "magnetic_order": "none", "formation_energy_with_spin_orbit_eV_per_atom": -0.07, "band_gap_with_spin_orbit_eV": 0.49, "least_direct_gap_with_spin_orbit_eV": 0.56, "dimensions_of_bonding": 2, "is_polar": true, "nearest_neighbours_Å": {"As–Se": 2.64, "As–Te": 2.78}, "neighbours": {"As1": "3 Te at 2.78 Å and 3 Se at 2.83 Å", "As2": "6 Se (3 at 2.64 and 3 at 2.79 Å) [AsSe₆ octahedron, angles 88 to 94°]", "Te": "3 As at 2.78 Å", "Se1": "6 As (3 at 2.79 and 3 at 2.83 Å)", "Se2": "3 As at 2.64 Å"}, "lowest_mixture_of_other_formulas": [{"formula": "As2Se3", "space_group": "P2_1/c", "share_of_atoms": 0.667, "formation_energy_eV_per_atom": -0.137, "structure_is_from": "the Materials Project"}, {"formula": "As2Te3", "space_group": "C2/m", "share_of_atoms": 0.333, "formation_energy_eV_per_atom": -0.007, "structure_is_from": "the Materials Project"}], "energy_above_that_mixture_meV_per_atom": 21}, "measured": ["Measured on As2Se2Te (amorphous): optical gap 1.0 eV (298 K, glass; edge at 15% transmission, 0.178 cm thick (absorption about 8 cm-1), optical transmission).", "Measured on As2Se2Te (amorphous): optical gap 1.01 eV (optical absorption edge)."], "notes_on_the_results": {"notes": ["With a gap as narrow as this crystal's, r²SCAN+rVV10 can put the wrong valley lowest, as it does in Ge.", "Through its 3 Se, As1 shares edges with 3 As, and corners with 9 As (As–Se–As 86 to 179°). Through its 6 Se, As2 shares edges with 9 As, and corners with 3 As (As–Se–As 179°). That count leaves out Te.", "The strongest bonds, judged by their lengths, form layers, and the shortest contact between those is Te–Se at 3.80 Å.", "The relaxed crystal is itself among the listed phases, one built by analogy with a form of Sb₂TeSe₂.", "No moments survive from a start with parallel spins.", "The band gap is indirect, from a point near k = (0, 0.17, 1.45) to Γ. The least direct gap lies at Γ. Here k is in the reciprocal axes of the conventional cell."]}, "run_times": {"relaxation_and_ground_state": ["The learned potential PET-MAD, first guess at the structure, which DFT may not use (5 atoms): 12 s on 4 vCPUs (Intel Xeon).", "r²SCAN+rVV10 single point, 2 runs (5 atoms, 100 k-points): 5 s and 10 s (spin-polarised) on 4 vCPUs (AMD EPYC).", "r²SCAN+rVV10 relaxation (5 atoms, 169 k-points, 7 steps): 14 s on 4 vCPUs (AMD EPYC).", "r²SCAN+rVV10 relaxation (5 atoms, 432 k-points, 5 steps): 10 s on 16 vCPUs (AMD EPYC).", "r²SCAN+rVV10 single point with band energies, 3 runs (5 atoms, 242 k-points): from 7 s (bands at 12 k-points) to 11 s (bands at 105 k-points) on 4 vCPUs (AMD EPYC), summing to 27 s.", "r²SCAN+rVV10+SOC single point with band energies (5 atoms, 100 k-points, bands at 10 k-points): 11 s on 4 vCPUs (AMD EPYC).", "r²SCAN+rVV10+SOC single point with band energies (5 atoms, 100 k-points, with a search for the band edges over many further k-points): 9 s on 16 vCPUs (AMD EPYC).", "Together these used 10 vCPU-minutes."]}}